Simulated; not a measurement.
{"formula": "Sr3MgPd8", "space_group": "R3m", "property": "Bader charges", "method": {"name": "r²SCAN, with Bader's analysis of the density", "program": "our DFT code", "known_error": "In our tests on over 100 crystals, our DFT code's and VASP's mean charges of an element differed by 0.01 e in the median, and by about 0.3 e at most, in perchlorates, where our DFT code's match a calculation with all the electrons."}, "notes": ["A Bader charge is not an oxidation state: in a salt it's usually smaller, and in an alloy it also counts how the atoms share the space.", "Our own script averages the atoms' charges, and gives any maximum of the density on a bond between two like atoms of a non-metal or metalloid to those atoms.", "Electrons between the atoms, as in an electride, count as an atom's unless the density has a maximum there."], "structure": {"cell": {"a": 5.485, "c": 26.847}, "sites": [["Sr", "3a", 0, 0, 0], ["Sr", "3a", 0, 0, 0.1269], ["Sr", "3a", 0, 0, 0.5068], ["Mg", "3a", 0, 0, 0.6309], ["Pd", "3a", 0, 0, 0.3144], ["Pd", "3a", 0, 0, 0.815], ["Pd", "9b", 0.166, 0.834, 0.9003], ["Pd", "9b", 0.1682, 0.8318, 0.396]], "relaxed_in": "r²SCAN", "starting_structure": "a calculated one from the Alexandria database"}, "values": {"mean_charges_e": {"Sr": 1.33, "Mg": 1.49, "Pd": -0.68}, "mean_basin_volumes_Å3": {"Sr": 17.4, "Mg": 8.1, "Pd": 21.6}}, "ground_state": {"method": "r²SCAN", "program": "our DFT code", "energy_above_hull_meV_per_atom": 59, "magnetic_order": "none"}, "run_times": {"this_property": ["Our DFT code, r²SCAN single point with Bader charges (12 atoms, 500 k-points): 74 s on 4 vCPUs (Intel Xeon)."]}}